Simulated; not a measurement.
{"formula": "Sr2MnWO6", "space_group": "P2_1/c", "property": "a calculation that gave no result", "of": {"calculation": "magnetocrystalline anisotropy", "settings": {"functional": "r2SCAN", "self-consistent": false}}, "method": {"name": "magnetocrystalline anisotropy, for the crystal as relaxed in r²SCAN+U (U = 1.7 eV on Mn and 3 eV on W)", "program": "dft"}, "notes": ["The remaining notes are on the crystal's structure and ground state.", "In our tests on oxides of divalent Mn or Ni, the gap in r²SCAN with a U was mostly too narrow, by up to 1.8 eV.", "r²SCAN+U can choose the wrong magnetic order, or give one to a crystal that really has none."], "caution": "The crystal's structure or ground state is in some doubt; see the notes after the results.", "structure": {"cell": {"a": 5.679, "b": 5.694, "c": 9.819, "beta": 125.24}, "sites": [["Sr", "4e", 0.2543, 0.028, 0.7495], ["Mn", "2a", 0, 0, 0], ["W", "2d", 0.5, 0, 0.5], ["O", "4e", 0.2006, 0.0134, 0.2649], ["O", "4e", 0.2664, 0.7039, 0.0326], ["O", "4e", 0.3334, 0.2321, 0.0347]], "relaxed_in": "r²SCAN+U (U = 1.7 eV on Mn and 3 eV on W)", "starting_structure": "a measured one from the Crystallography Open Database"}, "ground_state": {"method": "r²SCAN+U", "program": "dft", "energy_above_hull_meV_per_atom": 0, "magnetic_order": "antiferromagnetic"}, "notes_on_the_results": {"notes": ["The anisotropy is not settled, since the spins' response to spin–orbit coupling comes out unstable. An unstable response may be the method's fault, or the calculated collinear order may be no minimum.", "The remaining notes are on the crystal's structure and ground state.", "In rougher runs, whose k-points may differ, another magnetic order has nearly the lowest one's energy, and a gap in r²SCAN+U that is about 0.4 eV narrower."]}, "run_times": {"this_calculation": ["r²SCAN single point with force-theorem magnetic anisotropy, stopped by an error, 3 runs (40 atoms, 16 k-points, spin-polarised): 49 s to 2.6 min each on 16 vCPUs (AMD EPYC), summing to 4.4 min."]}}